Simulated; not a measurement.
{"formula": "Ca2HfS4", "space_group": "Cmmm", "property": "surface energy and band edges", "of": {"face": "(1 1 0)", "termination": "half a plane of Ca, with S at 1.78 Å beneath it as cut"}, "method": {"name": "r²SCAN on a slab, with HSE06 for the band edges that are marked so", "program": "dft", "known_error": "In our tests on ten faces, ionisation energies were on average 0.4 eV off in HSE06 and 0.8 in r²SCAN, and up to 1.1 and 1.7 too low (MgO), and seven faces' affinities 0.3 and 0.4 eV off on average, and up to 0.9 and 1.2; the surface energy is untested."}, "notes": ["The cut leaves half of one plane on each side, and a face that ends in a whole plane can have very different values.", "The cut breaks 11.3 Ca–S (2.80 to 2.81 Å) bonds per nm², for the two new faces together.", "The slab is bare and stoichiometric. A learned potential (PET-OMat) chose its cut and starting positions, from which r²SCAN relaxed it, with its middle held. A reconstruction may have been missed.", "The values leave out spin–orbit coupling.", "The remaining notes are on the crystal's structure and ground state.", "The gap in r²SCAN is typically 20 to 30% too narrow, by our tests."], "structure": {"cell": {"a": 8.13, "b": 11.184, "c": 3.828}, "sites": [["Ca", "4e", 0.25, 0.25, 0], ["Hf", "2c", 0.5, 0, 0.5], ["S", "4g", 0.286, 0, 0], ["S", "4j", 0, 0.2713, 0.5]], "relaxed_in": "r²SCAN", "starting_structure": "a guess, made by putting other elements into another crystal's structure, and relaxing or resizing it with learned potentials", "slab": {"atoms": 42, "thickness_A": 19.7, "surface_cell": {"a": 6.91, "b": 7.66, "gamma": 90.0}}}, "values": {"surface_energy_J_per_m2": 0.67, "ionisation_energy_eV": 3.49, "electron_affinity_eV": 1.4, "ionisation_energy_hse06_eV": 3.82, "electron_affinity_hse06_eV": 1.17, "gap_at_face_eV": 2.08, "tensile_surface_stress_averaged_over_directions_N_per_m": -0.1, "outer_atoms_move_out_from_slab_middle_A": {"Ca": -0.4}}, "ground_state": {"method": "r²SCAN", "program": "dft", "energy_above_hull_meV_per_atom": 4, "magnetic_order": "none"}, "run_times": {"this_property": ["The learned potential PET-OMat, first guess at the structure, which DFT may not use (7 atoms): 6 s on 4 vCPUs (AMD EPYC).", "The learned potential PET-OMat, screening and relaxations of candidate slabs, 3 runs (at most 128 atoms): from 35 s (1 face) to 3.2 min (13 faces) on 16 vCPUs, summing to 4.5 min.", "r²SCAN relaxation in a fixed cell, 8 runs (cell with vacuum): from 15 s (21 atoms, 10 k-points, 4 steps) to 35 s (56 atoms, 5 k-points, 4 steps) on 16 vCPUs, summing to 3.1 min.", "r²SCAN single point, 13 runs: from 8 s (7 atoms, 81 k-points) to 55 s (28 atoms, 18 k-points, cell with vacuum) on 4 vCPUs (AMD EPYC), summing to 5.4 min.", "r²SCAN single point, 4 runs (cell with vacuum): from 15 s (42 atoms, 9 k-points) to 29 s (56 atoms, 12 k-points) on 16 vCPUs (AMD EPYC), summing to 85 s.", "r²SCAN single point with band energies, 4 runs (cell with vacuum): from 29 s (28 atoms, 18 k-points, bands at 26 k-points) to 74 s (56 atoms, 12 k-points, bands at 21 k-points) on 16 vCPUs (AMD EPYC), summing to 3.0 min.", "r²SCAN single point with band energies, 2 runs (7 atoms, 54 k-points, bands at 1 k-point): 7 s each on 4 vCPUs (AMD EPYC).", "HSE06 single point with band energies (7 atoms, 54 k-points, bands at 1 k-point): 12 s on 16 vCPUs (AMD EPYC).", "HSE06 single point, 4 runs (cell with vacuum): from 33 s (28 atoms, 4 k-points) to 2.6 min (42 atoms, 4 k-points) on 16 vCPUs, summing to 4.5 min.", "Together these used 4.9 vCPU-hours.", "These runs were for 4 cuts of its faces together."]}}